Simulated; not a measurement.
{"formula": "Y4Sb2PTe", "space_group": "P2/m", "property": "optical response and colour of a metal", "method": {"name": "r²SCAN+rVV10", "program": "dft", "known_error": "In our tests on 21 metals, its reflectance near 633 nm missed the measured one by 4 percentage points in the median, but by 19 to 28 in copper, TiN and AuAl₂, and in an earlier test by 38 in VN."}, "notes": ["The spectrum is that of independent particles, without local fields or spin–orbit coupling. The free electrons' damping isn't calculated, but taken as 0.1 eV. The transitions between bands are smeared by 0.1 eV, and their lifetimes, which would smooth peaks and dips, are left out.", "A reflectance is a flat surface's at normal incidence, and the colour is that of its mirror reflection in daylight. They and ε are means over polarisations. The film is free-standing and has that mean ε, and the sunlight is AM1.5G. The sphere is far smaller than the wavelength, and a value for a range is a mean over photon energy.", "The lowest plasmon is taken as the first energy at which ε₁ rises through zero with an ε₂ under 2, or under 5 if that zero is sharp. The strongest peak of energy loss can lie far higher."], "values": {"unscreened_plasma_energy_of_free_electrons_eV": 3.58, "least_unscreened_plasma_energy_over_polarisations_eV": 3.49, "polarisation_of_plasmon_and_onset": "none, as they are those of the mean ε", "lowest_plasmon_eV": 0.94, "interband_onset_eV": null, "width_of_clear_window_above_plasmon_eV": 0.01, "reflectance_percent": {"450 nm": 34, "550 nm": 34, "633 nm": 34, "650 nm": 34}, "permittivity_at_633_nm": {"ε1": 8.6, "ε2": 8.5}, "interband_ε2": {"0.5 eV": 2.6, "0.75 eV": 0.65, "1 eV": 1.5, "1.25 eV": 4.9, "1.5 eV": 6.5, "2 eV": 8.4, "3 eV": 10, "5 eV": 9.7}, "colour_CIELAB": {"L*": 65, "a*": 1, "b*": -1, "C*": 1}, "sunlight_absorbed_by_an_opaque_piece_percent": 63, "daylight_through_a_10_nm_film_percent": 43, "width_of_hyperbolic_range_eV": 0.0, "absorption_of_a_small_sphere_in_water_um2_per_um3": {"400 to 700 nm": 11, "700 to 1350 nm": 6.4}, "mean_interband_ε2_from_800_to_2500_nm": 3.0}, "structure": {"cell": {"a": 7.388, "b": 4.261, "c": 7.431, "beta": 109.36}, "sites": [["Y", "2m", 0.2639, 0, 0.769], ["Y", "2n", 0.2542, 0.5, 0.2341], ["Sb", "1a", 0, 0, 0], ["Sb", "1f", 0, 0.5, 0.5], ["P", "1e", 0.5, 0.5, 0], ["Te", "1g", 0.5, 0, 0.5]], "relaxed_in": "r²SCAN+rVV10", "starting_structure": "a calculated one from the Alexandria database"}, "ground_state": {"method": "r²SCAN+rVV10", "program": "dft", "energy_above_hull_meV_per_atom": 63, "magnetic_order": "none"}, "notes_on_the_results": {"notes": ["The free electrons' plasma energy is 3.58 eV (3.6 at 35° from a, 3.6 along b and 3.5 at 15° from c). With the transitions between bands, the lowest plasmon lies at 0.94 eV, where the mean ε₁ rises through zero and ε₂, with the free electrons' part, is 2.5. With such a loss a zero counts only if its width is under a fifth of its energy, and this one's width is 0.12 eV, which depends on the assumed damping.", "Up to 8 eV, the mean ε₂ of the transitions between bands has a local peak of 11 at 3.3 eV. It is already over 1 at 0.3 eV, the lowest energy that is looked at, so no onset is given. But it falls under 1 higher up. Counting only energies below 5 eV, it stays there longest from 0.67 eV, and that stretch ends at 0.95 eV. It stays under 1 from the plasmon up to 0.95 eV, which is a clear window of 0.01 eV, less than the transitions are smeared by.", "At 633 nm, depending on the polarisation, the reflectance runs from 32 to 35%, a contrast of 3 points.", "Between 0.5 and 5 eV, a small sphere of it in water absorbs with its most prominent peak at 0.86 eV, where its cross-section for each volume is 33 μm² per μm³ and ε is −3.1 + 2.5i for the polarisation that absorbs most. By 5 eV that cross-section has risen further, to 44. The sphere's plasmon needs ε₁ near −3.5 and a small ε₂.", "From 5.21 eV to 5.37 eV, ε₁ is negative for one polarisation and positive for another. But to count as hyperbolic it has to be larger in size than ε₂ in both, and no such range is 0.05 eV wide. Within that stretch it comes nearest at 5.29 eV, where ε is −0.35 + 9.3i perpendicular to the ab plane and 0.32 + 9.3i along b."]}, "run_times": {"this_property": ["r²SCAN+rVV10 single point with independent-particle optics (8 atoms, 250 k-points, 130 bands, k·p interpolation between the k-points): 40 s on 16 vCPUs (AMD EPYC)."]}}